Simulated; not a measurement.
{"guest": "Ir", "face": "hexagonal MoSi₂(10-11)", "about": "Ir in place of Si, from the face inwards. That bears on whether it gathers at the face of a growing film of MoSi2, or is buried in it. The face was cut from the crystal with a = 4.61, c = 6.60 Å, with Si outermost.", "method": "Plane-wave PAW DFT in VASP 6.6.1, with its usual datasets at 450 eV. rev-vdW-DF2 made the structures, from the proposals of the learned potential PET-MAD. RPBE, BEEF-vdW and r²SCAN+rVV10 are single points on those, with all lengths scaled to each one's own lattice. The face is an ideal one, in a small cell with no other defect, and energies are electronic unless they say otherwise. The slab is Mo18Si40, 10.2 Å thick with its lowest 18 atoms held, in a cell of 0.71 nm² by 23.8 Å. Its k-mesh is 3×3 for structures and 4×4 shifted for energies, which are extrapolated from a Gaussian smearing of 0.2 eV, and have a dipole correction. The slab's runs have no spin, and each state was tested for a magnet from one start in rev-vdW-DF2. Against rev-vdW-DF2's, lengths are +0.5% in RPBE, +0.0% in BEEF-vdW, -0.5% in r²SCAN+rVV10. The guest is counted from solid Ir, and the atom that it replaces from solid Si, which needn't be in equilibrium with this compound.", "search": "One Si atom was replaced in each of 4 of its planes. At each site, PET-MAD relaxed 32 starts up to 1.5 Å off the site, and DFT the lowest one or two that stayed within 2.4 Å of it and left the other atoms on theirs. Any structure in which whole planes of the film had slid was set aside, even if lower, since these values are for the unfaulted film. The guest may be lower between the atoms, on top of the face, or where a neighbour has filled the site, none of which is sought here, and nor is any barrier.", "known_errors": ["Our check against measurements, mostly quoted ones, had only lone atoms in pure metals, with no halogen and only two on a lattice site. It added the interstitials' zero-point energies. For the deepest H's energy against the enthalpy of solution in the bulk, in 14 cases (H), rev-vdW-DF2 was off by a mean 0.11 eV (24% of their mean size), and by 21% in the changes between them, which met our mark. The first figure is 42% in RPBE, 52% in BEEF-vdW and 23% in r²SCAN+rVV10. For the face's state against the deepest, beside the enthalpy of segregation, in 15 cases (C, S, Si and H), rev-vdW-DF2 was off by a mean 0.29 eV (23% of their mean size), and by 56% in the changes between them, which missed our mark. The first figure is 25% in RPBE, 25% in BEEF-vdW and 30% in r²SCAN+rVV10. Those on a lattice site were off by 0.70 eV (50%) and 0.75 eV (79%), against measurements that we had marked beforehand as weak.", "In random samples, the differences between a case's states and tops moved by a mean 0.01 eV (1% of their mean size) and at most 0.10 eV, in 174 cases, with two more k-points each way in rev-vdW-DF2. Lone atoms' formation energies then moved by a mean 0.01 eV (1% of their mean size) and at most 0.14 eV, in 171 cases. The Bader charges' grid wasn't tested.", "Our DFT code, a second code with its own datasets, differed on the energies between states and tops by a mean 0.02 eV (1% of their mean size) and at most 0.14 eV, in 122 cases, and in r²SCAN+rVV10 by a mean 0.02 eV (1% of their mean size) and at most 0.15 eV, in 122 cases. It didn't repeat the formation energies.", "On lattice sites, a larger slab moved those differences in rev-vdW-DF2 by a mean 0.11 eV (13% of their mean size) and at most 0.53 eV, in 18 cases, and the formation energies by a mean 0.09 eV (5% of their mean size) and at most 0.59 eV, in 20 cases.", "Between the atoms, a larger slab moved those differences in rev-vdW-DF2 by a mean 0.08 eV (4% of their mean size) and at most 0.37 eV, in 9 cases, and the formation energies by a mean 0.05 eV (4% of their mean size) and at most 0.20 eV, in 9 cases.", "With three times the starts, on the same potential, 1 of 119 states and 1 of 15 tops were new or over 0.05 eV lower."], "sites": [{"site_under_the_outermost_atoms_Å": 0.0, "the_guest_lies": "in the site", "formation_energy_eV": {"rev-vdW-DF2": 1.5, "RPBE": 1.23, "BEEF-vdW": 1.22, "r²SCAN+rVV10": 1.49, "range": "0.28 eV, 21% of their mean size", "signs": "agree"}, "energy_over_that_at_4.5_Å_eV": {"rev-vdW-DF2": -0.26, "RPBE": -0.48, "BEEF-vdW": -0.59, "r²SCAN+rVV10": -0.44, "range": "0.33 eV, 75% of their mean size", "signs": "agree"}, "in_rev-vdW-DF2": {"move_off_the_site_Å": 0.23, "height_over_the_clean_face's_outermost_atoms_Å": 0.09, "nearest_neighbours_Å": {"Si": [2.31, 2.77], "Mo": [2.65, 2.68, 2.86]}, "bader_charge_e": -0.86, "largest_move_of_a_film_atom_Å": 0.13, "it_and_its_neighbours_Å": "Ir 0.00 0.00 0.09; Si -2.24 -0.55 0.01; Mo 1.43 -1.82 -1.21; Mo -0.96 -0.17 -2.41; Si 1.50 0.58 -2.17; Mo 0.13 2.54 -1.22"}}, {"site_under_the_outermost_atoms_Å": 0.6, "the_guest_lies": "in the site", "formation_energy_eV": {"rev-vdW-DF2": 1.09, "RPBE": 0.89, "BEEF-vdW": 0.89, "r²SCAN+rVV10": 1.09, "range": "0.20 eV, 20% of their mean size", "signs": "agree"}, "energy_over_that_at_4.5_Å_eV": {"rev-vdW-DF2": -0.66, "RPBE": -0.83, "BEEF-vdW": -0.92, "r²SCAN+rVV10": -0.84, "range": "0.26 eV, 32% of their mean size", "signs": "agree"}, "in_rev-vdW-DF2": {"move_off_the_site_Å": 0.19, "height_over_the_clean_face's_outermost_atoms_Å": -0.42, "nearest_neighbours_Å": {"Si": [2.41, 2.56, 2.57], "Mo": [2.71, 2.73, 2.78]}, "bader_charge_e": -0.9, "largest_move_of_a_film_atom_Å": 0.18, "it_and_its_neighbours_Å": "Ir 0.00 0.00 -0.42; Si 2.33 -0.40 0.05; Si 1.21 0.39 -2.64; Si -1.82 0.65 -2.11; Mo -1.92 -1.75 -1.19; Mo 1.23 -2.07 -1.71; Mo -0.02 2.45 -1.72"}}, {"site_under_the_outermost_atoms_Å": 2.7, "the_guest_lies": "in the site", "formation_energy_eV": {"rev-vdW-DF2": 1.18, "RPBE": 1.12, "BEEF-vdW": 1.22, "r²SCAN+rVV10": 1.27, "range": "0.15 eV, 13% of their mean size", "signs": "agree"}, "energy_over_that_at_4.5_Å_eV": {"rev-vdW-DF2": -0.58, "RPBE": -0.6, "BEEF-vdW": -0.59, "r²SCAN+rVV10": -0.66, "range": "0.08 eV, 13% of their mean size", "signs": "agree"}, "in_rev-vdW-DF2": {"move_off_the_site_Å": 0.21, "height_over_the_clean_face's_outermost_atoms_Å": -2.54, "nearest_neighbours_Å": {"Si": [2.52, 2.53, 2.61, 2.61, 2.66, 2.76], "Mo": [2.58, 2.68, 2.73, 2.84, 2.91]}, "bader_charge_e": -1.16, "largest_move_of_a_film_atom_Å": 0.25, "it_and_its_neighbours_Å": "Ir 0.00 0.00 -2.54; Si 1.04 1.61 -0.92; Si -1.53 -0.48 -0.59; Mo 2.50 -0.61 -2.37; Si -1.81 -1.71 -3.32; Si -0.06 2.22 -3.92; Si 0.99 -0.72 -0.18; Mo -1.50 2.01 -1.60; Mo -0.09 -2.58 -1.66; Si 1.20 -2.05 -3.95; Mo -1.88 0.60 -4.58; Mo 1.30 0.32 -5.12"}}, {"site_under_the_outermost_atoms_Å": 4.5, "the_guest_lies": "in the site", "formation_energy_eV": {"rev-vdW-DF2": 1.76, "RPBE": 1.71, "BEEF-vdW": 1.81, "r²SCAN+rVV10": 1.93, "range": "0.22 eV, 12% of their mean size", "signs": "agree"}, "in_rev-vdW-DF2": {"move_off_the_site_Å": 0.05, "height_over_the_clean_face's_outermost_atoms_Å": -4.52, "nearest_neighbours_Å": {"Si": [2.49, 2.5, 2.52, 2.65, 2.68], "Mo": [2.67, 2.69, 2.71, 2.71, 2.78]}, "bader_charge_e": -1.17, "largest_move_of_a_film_atom_Å": 0.16, "it_and_its_neighbours_Å": "Ir 0.00 0.00 -4.52; Si -1.09 -1.47 -6.21; Si 1.01 0.36 -2.26; Si -0.07 -2.27 -3.43; Si -1.32 2.02 -3.44; Mo 2.54 0.80 -4.56; Si 1.31 0.49 -6.80; Mo -2.56 0.54 -5.15; Mo -1.51 -0.39 -2.31; Mo 1.42 -2.00 -5.68; Mo 0.02 2.52 -5.70"}}], "doubts": ["Some of these results are doubtful; see the notes after them."], "notes_on_the_results": {"doubts": ["The state at 0.0 Å isn't the lowest that was found. A structure with one of the film's atoms moved by over 1.5 Å lies 0.57 eV lower, in rev-vdW-DF2 on the structures' mesh, and such structures weren't sought for themselves."]}, "run_times": ["rev-vdW-DF2 single points on a crystal at several volumes in VASP, 3 runs (1 to 9 atoms): 359 to 502 s each on 16 vCPUs (AMD EPYC, Intel Xeon).", "RPBE single points on a crystal at several volumes in VASP, 3 runs (1 to 9 atoms): 23 to 166 s each on 16 vCPUs (AMD EPYC, Intel Xeon).", "BEEF-vdW single points on a crystal at several volumes in VASP, 3 runs (1 to 9 atoms): 226 to 733 s each on 16 vCPUs (AMD EPYC, Intel Xeon).", "r²SCAN+rVV10 single points on a crystal at several volumes in VASP, 3 runs (1 to 9 atoms): 80 to 584 s each on 16 vCPUs (AMD EPYC).", "a search with the learned potential PET-MAD, 5 runs (58 atoms): 49 to 76 s each on 16 vCPUs (AMD EPYC).", "rev-vdW-DF2 relaxation of a slab in VASP, with the learned potential PET-MAD choosing the steps, 9 runs (58 atoms): 481 to 1,148 s each on 16 vCPUs (AMD EPYC, Intel Xeon).", "rev-vdW-DF2 single point on a slab in VASP, with Bader's charges by critic2, 7 runs (58 atoms): 410 to 544 s each on 16 vCPUs (AMD EPYC).", "RPBE, BEEF-vdW and r²SCAN+rVV10 single points on a slab in VASP, 5 runs (58 atoms): 1,697 to 2,344 s each on 16 vCPUs (AMD EPYC, Intel Xeon).", "rev-vdW-DF2 test for spin in VASP, 5 runs (58 atoms): 1,010 to 1,422 s each on 16 vCPUs (AMD EPYC)."]}